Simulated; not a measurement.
{"formula": "Ni3MnTe8", "space_group": "C2/m", "property": "altermagnetism and spin splitting", "method": {"name": "r²SCAN+rVV10", "program": "dft", "known_error": "Its classing of a given order agreed with a second analysis for all 137 antiferromagnets in our tests, so it is as sure as the calculated order and structure."}, "notes": ["The values leave out spin–orbit coupling.", "The remaining notes are on the crystal's structure and ground state.", "r²SCAN+rVV10 can give a metal moments that are too large, or that the real one lacks, and can choose the wrong order."], "structure": {"cell": {"a": 10.855, "b": 7.759, "c": 8.626, "beta": 128.92}, "sites": [["Ni", "2a", 0, 0, 0], ["Ni", "4f", 0.25, 0.25, 0.5], ["Mn", "2b", 0, 0.5, 0], ["Te", "4i", 0.048, 0, 0.3354], ["Te", "4i", 0.4499, 0, 0.6555], ["Te", "8j", 0.211, 0.2427, 0.1697]], "relaxed_in": "r²SCAN+rVV10", "starting_structure": "a calculated one from the Alexandria database"}, "values": {"is_altermagnet": false, "largest_spin_moment_within_a_sphere_μB": 3.47}, "ground_state": {"method": "r²SCAN+rVV10", "program": "dft", "energy_above_hull_meV_per_atom": 30, "magnetic_order": "antiferromagnetic"}, "notes_on_the_results": {"notes": ["In the calculated order, spins are opposed in all of the Mn–Mn pairs at 6.67 Å and in 2/3 at 7.75 Å. The real crystal's pattern can be another.", "It isn't an altermagnet, since a translation takes one spin's atoms to the other's, which makes the two spins' bands the same at every k-point. None of the orders that were searched is one."]}}